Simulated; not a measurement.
{"formula": "KCuRhF6", "space_group": "Imma", "property": "refractive index and optical absorption", "method": {"name": "r²SCAN by independent particles, moved to HSE06's gap, without excitons, local fields, phonons or spin–orbit coupling", "program": "dft", "known_error": "We have no test on magnets, and in our tests on 54 other crystals with direct gaps over 1.2 eV, it missed the refractive index measured below the gap by 3% on average."}, "notes": ["The onsets share the error of HSE06's gap. In our tests on 44 magnetic insulators of 3d metals, HSE06 missed the measured gap, mostly an edge of absorption, by 0.7 eV on average, and was usually too wide.", "The remaining notes are on the crystal's structure and ground state.", "r²SCAN can choose the wrong magnetic order, or give one to a crystal that really has none."], "caution": "Some of these results are doubtful; see the notes after them.", "values": {"refractive_index_at_long_wavelengths": 1.59, "electronic_permittivity": 2.54, "refractive_index_at_589_nm": 1.62, "refractive_index_at_589_nm_by_polarisation": {"along a": 1.64, "along b": 1.62, "along c": 1.61}, "birefringence_at_long_wavelengths": 0.028, "birefringence_at_589_nm": 0.027, "abbe_number": 25, "onset_of_direct_absorption_at_1_per_μm_eV": 3.81, "onset_above_band_gap_eV": 0.34, "onset_of_direct_absorption_at_10_per_μm_eV": 4.06, "direct_absorption_at_589_nm_per_μm": 0, "efficiency_of_an_ideal_solar_cell_0.5_μm_thick_by_direct_absorption_percent": 0.4}, "structure": {"cell": {"a": 6.981, "b": 7.262, "c": 10.784}, "sites": [["K", "4e", 0, 0.25, 0.5667], ["Cu", "4c", 0.25, 0.25, 0.25], ["Rh", "4a", 0, 0, 0], ["F", "4e", 0, 0.25, 0.3069], ["F", "4e", 0, 0.25, 0.9251], ["F", "16j", 0.2136, 0.0485, 0.116]], "relaxed_in": "r²SCAN", "starting_structure": "a calculated one from the Alexandria database"}, "ground_state": {"method": "r²SCAN", "program": "dft", "energy_above_hull_meV_per_atom": 21, "magnetic_order": "antiferromagnetic"}, "notes_on_the_results": {"notes": ["Every transition is moved up by 2.55 eV, which makes the least direct gap 3.49 eV, as in HSE06. The band gap in HSE06 is 3.46 eV, and without phonons nothing is absorbed between the two.", "The transition across r²SCAN's least direct gap, at Γ, is forbidden or nearly so: its Kane energy 2|p|²/m is under 0.01 eV. No transition at that point up to 3.0 eV higher has a mean Kane energy of 1 eV.", "Direct absorption that is under 1 per μm, but can still matter in a thick piece, begins at the least direct gap of 3.49 eV.", "Some polarisation reaches 1 per μm at 3.80 eV, and at 3.91 eV all of them do, a spread of 0.11 eV. By axis, it is first reached at 3.80 eV along a, 3.91 eV along b and 3.81 eV along c.", "Up to 10 eV, the mean ε₂, smoothed by 0.1 eV, has peaks of 0.72 at 4.1 eV, 1.9 at 5.2 eV, 0.95 at 7.6 eV and 2.6 at 9.2 eV.", "The shift exceeds the gap that it corrects, so the strength of the absorption near the edge is uncertain. Where that absorption is strong, the index is uncertain too, even at long wavelengths. In a magnet one shift for all transitions is crude, and those within an ion's own shell, which colour many such crystals, are missing.", "The remaining notes are on the crystal's structure and ground state.", "Without a U, the gap in r²SCAN of a compound with moments on an open d shell can be several times too narrow."]}, "run_times": {"this_property": ["HSE06 single point with band energies (18 atoms, 3×3×3 k-mesh, bands at 5 k-points, spin-polarised): 1.8 min on 16 vCPUs (Intel Xeon).", "r²SCAN single point with independent-particle optics (18 atoms, 144 k-points, 36-point k-mesh for the optics, 155 bands, k·p interpolation between the k-points, spin-polarised): 86 s on 16 vCPUs (Intel Xeon).", "r²SCAN single point with independent-particle optics (18 atoms, 144 k-points, 1 k-point for the optics, 34 empty bands, spin-polarised): 81 s on 16 vCPUs (Intel Xeon).", "Together these used 74 vCPU-minutes."]}}